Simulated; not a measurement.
{"formula": "Ru2FeSi", "space_group": "Fm-3m", "property": "relaxed structure and formation energy", "method": {"name": "r²SCAN", "program": "dft", "known_error": "On magnetic metals in our tests, it missed measured formation enthalpies by 0.08 eV per atom and volumes by 2% on average."}, "notes": ["A learned potential took the relaxation's first steps, and DFT finished it. No distortion of lower symmetry was looked for, except any that an order of spins or orbitals brings, so the crystal may be unstable against one.", "The hull is built from a list of measured and predicted phases of these elements, in the same method. Most of those were relaxed by a learned potential and then loosely by DFT, which in a few left the potential's cell as it was.", "In our tests the cohesive energies of 22 transition metals missed by 0.4 eV per atom on average, and a compound carries its elements' errors in proportion.", "The states at the Fermi level are averaged over about 0.1 eV.", "The formation energy is relative to hcp Ru, ferromagnetic bcc Fe and diamond Si.", "Our list of phases has no other structure of this formula, so none was compared.", "r²SCAN puts the magnetic metals Cr, Fe and Co too low in energy beside many of their compounds, so one that has been made can seem unstable, most of all where that element is among its competing phases. In our tests, the formation energies of CoSb, Co₂P, Zr₂Co, HfCo₂, FeGe, FeSi and Cr₃Si lay about 0.1 to 0.2 eV per atom above measured ones, but those of Pt's alloys with Cr or Fe (CrPt₃, FePt, FePt₃ and Fe₃Pt) lay about as far below.", "r²SCAN can give a metal moments that are too large, or that the real one lacks, and can choose the wrong order."], "structure": {"cell": {"a": 5.872}, "sites": [["Ru", "8c", 0.25, 0.25, 0.25], ["Fe", "4a", 0, 0, 0], ["Si", "4b", 0.5, 0.5, 0.5]], "relaxed_in": "r²SCAN", "before_relaxation": {"source": "a calculated one from the Materials Project", "space_group": "Fm-3m", "cell": {"a": 5.876}, "sites": [["Ru", "8c", 0.25, 0.25, 0.25], ["Fe", "4a", 0, 0, 0], ["Si", "4b", 0.5, 0.5, 0.5]]}}, "values": {"formation_energy_eV_per_atom": -0.456, "energy_above_hull_meV_per_atom": 0, "cohesive_energy_eV_per_atom": 5.94, "band_gap_eV": 0.0, "states_at_fermi_level_per_eV_per_atom": 0.51, "unenhanced_sommerfeld_coefficient_mJ_per_K2_per_mol_of_atoms": 1.21, "density_g_per_cm3": 9.38, "volume_Å3_per_atom": 12.66, "magnetic_order": "ferromagnetic", "kind_of_order_is_decided_in_this_method": true, "net_moment_μB_per_formula_unit": 4.08, "dimensions_of_bonding": 3, "is_polar": false, "nearest_neighbours_Å": {"Ru–Fe": 2.54, "Ru–Si": 2.54}, "neighbours": {"Ru": "4 Fe at 2.54 Å, 4 Si at 2.54 Å and 6 Ru at 2.94 Å", "Fe": "8 Ru at 2.54 Å and 6 Si at 2.94 Å", "Si": "8 Ru at 2.54 Å and 6 Fe at 2.94 Å"}, "lowest_mixture_of_other_formulas": [{"formula": "RuSi", "space_group": "P2_13", "share_of_atoms": 0.5, "formation_energy_eV_per_atom": -0.66, "structure_is_from": "the Materials Project"}, {"formula": "Fe", "share_of_atoms": 0.25}, {"formula": "Ru", "share_of_atoms": 0.25}], "energy_above_that_mixture_meV_per_atom": -126}, "notes_on_the_results": {"notes": ["The relaxed crystal is itself among the listed phases, one from the Materials Project, and the Materials Project or the COD lists a sample in its space group."]}, "run_times": {"relaxation_and_ground_state": ["r²SCAN single point, 7 runs: from 2 s (4 atoms, 1,024 k-points, light settings) to 72 s (8 atoms, 864 k-points, spin-polarised) on 4 vCPUs, summing to 1.7 min.", "r²SCAN single point, 3 runs (16 atoms, spin-polarised): from 7 s (256 k-points, light settings) to 15 s (432 k-points) on 16 vCPUs (AMD EPYC), summing to 35 s.", "r²SCAN relaxation (4 atoms, 9×9×9 k-mesh, spin-polarised, 4 steps): 21 s on 4 vCPUs (Intel Xeon).", "r²SCAN relaxation, 3 runs (spin-polarised): from 12 s (4 atoms, 16×16×16 k-mesh, 3 steps) to 43 s (16 atoms, 196 k-points, 5 steps) on 16 vCPUs, summing to 71 s.", "r²SCAN single point with band energies (4 atoms, 16×16×16 k-mesh, bands at 145 k-points, spin-polarised): 34 s on 4 vCPUs (Intel Xeon).", "Together these used 39 vCPU-minutes."]}}